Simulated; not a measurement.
{"material": "amorphous Si₇₅Al₂₅ oxynitride with 49% N", "nominal_atomic_percent": {"Al": 9.98, "N": 29.45, "O": 30.65, "Si": 29.93}, "how_its_cells_were_made": "The learned potential PET-MAD-S 1.6 cooled 6 melts of about 101 atoms (starting temperature 3900 to 4300 K) at 85 to 95 K/ps, with its pressure corrected to DFT's, to 45% of their starting temperature, and then to 300 K in a few ps. VASP, in r²SCAN+rVV10 without spin, then relaxed each glass's atoms and volume at 0 K. Springs kept the hot anions from pairing. So fast a quench leaves more disorder than a real glass has, and the composition may really crystallise or unmix.", "cell": "Number 6 of 6. One cell's values scatter about the glass's.", "atoms_in_the_cell": {"Al": 9, "N": 29, "O": 30, "Si": 30}, "structure": {"method": "A learned potential's quench, last relaxed in r²SCAN+rVV10 by our DFT code.", "cubic_cell_side_angstrom": 10.466, "positions_angstrom": {"Al": [[6.46, 2.97, 0.91], [4.18, 1.29, 2.1], [8.27, 1.89, 3.03], [1.7, 9.78, 6.21], [3.29, 4.12, 1.22], [4.35, 0.41, 9.76], [7.1, 8.99, 5.82], [6.96, 4.7, 4.05], [8.71, 9.28, 3.2]], "N": [[0.29, 3.05, 5.25], [6.45, 9.24, 10.37], [5.38, 0.12, 8.26], [4.89, 1.13, 5.42], [3.09, 3.36, 4.83], [1.89, 1.18, 6.39], [9.84, 2.83, 2.48], [0.95, 8.26, 5.33], [9.78, 4.81, 6.65], [3.33, 5.13, 2.66], [4.65, 7.46, 1.57], [8.56, 8.52, 4.87], [5.32, 1.14, 0.7], [5.48, 8.67, 5.04], [9.18, 1.97, 7.25], [5.15, 6.81, 9.33], [1.15, 5.52, 4.51], [2.52, 0.97, 9.53], [1.33, 3.27, 7.98], [5.84, 6.12, 3.64], [5.15, 4.68, 0.9], [8.45, 9.89, 8.72], [3.39, 6.5, 4.99], [7.01, 8.13, 7.81], [0.14, 5.44, 9.19], [9.67, 7.54, 7.4], [8.84, 4.98, 3.95], [6.55, 2.54, 7.22], [2.88, 4.8, 10.01]], "O": [[2.08, 8.54, 2.19], [4.13, 10.08, 2.83], [2.93, 2.34, 1.35], [0.92, 3.19, 0.06], [7.35, 3.68, 2.42], [5.01, 2.37, 3.09], [5.79, 3.84, 5.01], [7.12, 9.72, 2.48], [0.83, 0.83, 1.3], [7.82, 2.16, 4.7], [1.05, 8.99, 10.33], [7.14, 3.24, 9.8], [9.04, 5.14, 1.04], [1.56, 6.3, 7.07], [9.85, 8.72, 2.03], [1.58, 1.36, 3.66], [3.96, 2.2, 7.79], [9.46, 0.49, 3.29], [7.62, 1.43, 1.38], [3.87, 9.27, 0.21], [0.26, 0.56, 8.89], [5.63, 6.4, 6.41], [7.35, 0.19, 6.36], [7.23, 5.33, 8.1], [3.02, 9.59, 5.1], [8.82, 7.3, 9.94], [5.06, 4.3, 8.58], [0.58, 6.72, 0.98], [2.11, 9.3, 7.89], [10.16, 10.0, 6.58]], "Si": [[6.73, 9.67, 8.69], [6.69, 0.07, 1.15], [9.52, 0.41, 7.83], [1.78, 6.83, 5.5], [1.39, 4.29, 9.37], [0.24, 1.42, 2.73], [1.48, 9.99, 9.17], [4.71, 2.73, 4.64], [6.61, 3.8, 8.4], [4.84, 5.85, 2.28], [1.76, 2.24, 5.05], [5.24, 1.42, 7.13], [4.47, 10.0, 4.79], [5.04, 6.96, 4.97], [7.76, 1.78, 6.25], [9.87, 8.47, 5.9], [8.64, 8.15, 8.56], [9.0, 4.27, 2.4], [1.68, 1.82, 0.36], [0.72, 8.3, 1.31], [6.19, 6.59, 7.89], [10.37, 3.19, 6.92], [9.84, 6.14, 0.06], [0.03, 6.04, 7.58], [5.2, 8.05, 0.05], [4.51, 5.21, 9.79], [3.61, 8.78, 1.86], [10.2, 4.67, 4.94], [2.37, 1.92, 7.81], [2.77, 5.01, 4.23]]}}, "density": {"method": "The volume that VASP's r²SCAN+rVV10 gave after the learned potential's quench.", "known_error": "It was 4% from the measured density (root mean square) in 45 oxide glasses and dense films.", "g_per_cm3": 2.86}, "thermal_conductivity": {"method": "Calculated by the harmonic theory of Allen and Feldman, in r²SCAN+rVV10 without spin, by our plane-wave PAW DFT code. That relaxed the cell's atoms again at its volume, to 0.003 eV/Å, and found its force constants by perturbation theory, at 500 eV and Γ. They were interpolated to 4×4×4 wavevectors, with the long-ranged forces of the Born charges. A mode's diffusivity sums its couplings to the others by the heat flux, and we gave that sum's delta function a Gaussian's standard deviation of 1.7 meV, which is four spacings of the lower half of the modes. The modes have Bose–Einstein statistics, and the structure is frozen at every temperature. Anharmonicity, the long free paths of sound waves, any electrons' heat and a film's interfaces are left out.", "known_error": "It usually reads low, and it failed its check on films. For about 55 bulk oxide glasses at room temperature, it gave a median 0.8 of the measured value, and 0.65 to 1.1 for eight in ten. About a quarter of those were measured as diffusivities, which we multiplied by our own heat capacities. For 19 oxide and nitride films the median was 0.8 too, but that range was 0.5 to 1.6, and it predicted the changes between one laboratory's films no better than assuming none. In–Zn and In–Ga–Zn oxides read 0.45 to 0.75, and no oxide of Hf or Zr could be checked. Other temperatures are nearly unchecked, and the cold values can be much lower still, as Si₃N₄'s was at 100 K.", "cautions": ["Some of these results are doubtful; see the notes after them."], "at_300_k_w_per_m_k": 1.17, "along_x_y_and_z_at_300_k_w_per_m_k": [1.17, 1.18, 1.15], "by_temperature_w_per_m_k": {"100 K": 0.453, "150 K": 0.709, "200 K": 0.905, "250 K": 1.05, "300 K": 1.17, "400 K": 1.32, "500 K": 1.41, "600 K": 1.47}, "notes_on_the_results": {"cautions": ["In this cell, halving or doubling the Gaussian changes the value at 100 K by 13%."]}}, "dielectric_response": {"method": "Perturbation theory in r²SCAN+rVV10 by our DFT code, on a shifted 2×2×2 mesh, with the ions' part from the harmonic modes at Γ. One soft mode can dominate that part in a cell.", "known_error": "These weren't themselves checked against measurements. In 356 oxide cells both constants were a median 2% above those of a method in VASP, whose static constant erred by about 25% against measured oxides. That one was 1.6 to 1.8 times too high for five of nine films with much La or Zr, and only 0.4 to 0.6 of the four highest measured constants, those of Nb₂O₅, SrTa₂O₆, LaLuO₃ and a bismuth borate.", "electronic_dielectric_constant": 3.19, "static_dielectric_constant": 6.84, "mean_born_charges_e": {"Al": 2.77, "N": -2.22, "O": -1.87, "Si": 3.19}}, "run_times": ["r²SCAN+rVV10 relaxation, perturbation theory with a field and Allen–Feldman sums in our DFT code (98 atoms): 315 s on 16 vCPUs (AMD EPYC)."]}